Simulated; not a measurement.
{"formula": "CsCaBr3", "space_group": "Pm-3m", "property": "Seebeck coefficient against doping and temperature", "of": {"carriers": "electrons"}, "method": {"name": "Boltzmann equation at a constant relaxation time, on r²SCAN's bands with spin–orbit coupling and without rVV10", "program": "The DFT code and BoltzTraP2 26.3.1", "known_error": "In our only tests with gaps over 1 eV in r²SCAN, on three oxides and TiCoSb, whose gaps reach 2.2 eV, it fell short of all 14 measured coefficients, typically by a third."}, "notes": ["BoltzTraP2 interpolated the bands from 100 k-points that symmetry leaves distinct, and misses further points near the edges by about 1 meV.", "Each mass is that of one parabolic band with as many electrons and the same conductivity or Seebeck coefficient.", "While one sign of carrier conducts, the coefficient depends on how the relaxation time changes with energy, and not on its length. The second set of values has scattering in proportion to the density of states, which in doped crystals missed measurements by more, nearly always falling short, and sometimes had the wrong sign.", "Doping only moves the Fermi level in the static crystal's bands, which is crude at 10²¹ per cm³. Phonon drag and polarons are left out, and whether the crystal can be so doped or so heated isn't calculated.", "The remaining notes are on the crystal's structure and ground state.", "The gap of a halide in r²SCAN+rVV10 is typically 25 to 35% too narrow, by our tests."], "caution": "Some of these results are doubtful; see the notes after them.", "structure": {"cell": {"a": 5.656}, "sites": [["Cs", "1a", 0, 0, 0], ["Ca", "1b", 0.5, 0.5, 0.5], ["Br", "3c", 0, 0.5, 0.5]], "relaxed_in": "r²SCAN+rVV10", "starting_structure": "a calculated one from the Materials Project"}, "values": {"net_doping_per_cm3": [1e+18, 1e+19, 1e+20, 1e+21], "seebeck_coefficient_microvolt_per_K": {"300 K": [-580, -383, -196, -64], "600 K": [-676, -478, -284, -116], "900 K": [-730, -532, -336, -153]}, "seebeck_coefficient_with_scattering_by_density_of_states_microvolt_per_K": {"300 K": [-517, -322, -146, -32], "600 K": [-617, -419, -227, -76], "900 K": [-674, -476, -281, -113]}, "conductivity_over_relaxation_time_1e18_per_ohm_m_s": {"300 K": [0.041, 0.41, 4.1, 38], "600 K": [0.039, 0.39, 3.9, 37], "900 K": [0.037, 0.37, 3.7, 35]}, "fermi_level_above_the_conduction_band_bottom_eV": {"300 K": [-0.1, -0.04, 0.03, 0.17], "600 K": [-0.27, -0.15, -0.02, 0.16], "900 K": [-0.46, -0.28, -0.1, 0.13]}, "conductivity_mass_in_electron_masses": {"300 K": [0.68, 0.68, 0.69, 0.74], "600 K": [0.71, 0.71, 0.72, 0.77], "900 K": [0.75, 0.75, 0.76, 0.8]}, "seebeck_mass_in_electron_masses": {"300 K": [2.0, 2.0, 2.0, 2.2], "600 K": [2.1, 2.1, 2.1, 2.2], "900 K": [2.1, 2.1, 2.1, 2.1]}, "highest_power_factor_over_relaxation_time_1e10_W_per_m_K2_s": {"300 K": 18, "600 K": 50, "900 K": 83}, "doping_at_that_power_factor_per_cm3": {"300 K": 3e+20, "600 K": 7e+20, "900 K": 1e+21}, "seebeck_coefficient_at_that_power_factor_microvolt_per_K": {"300 K": -125, "600 K": -135, "900 K": -153}, "gap_of_these_bands_eV": 5.19}, "ground_state": {"method": "r²SCAN+rVV10", "program": "dft", "energy_above_hull_meV_per_atom": 0, "magnetic_order": "none"}, "notes_on_the_results": {"notes": ["The bands have a gap of 5.19 eV, against a gap of 5.29 eV without spin–orbit coupling. Without spin–orbit coupling the ground state has a narrower gap, of 5.18 eV, but these bands' own was kept.", "Within 0.3 eV of their bottom, the conduction bands have minima at Γ (one valley, shared by 4 bands).", "The highest power factor is sought among the dopings of 10¹⁷ to 10²¹ per cm³ that give the coefficient the carriers' own sign, and leave the Fermi level within 0.5 eV of the gap. At 900 K it is still rising at one of those limits."]}, "run_times": {"this_property": ["r²SCAN single point, 2 runs (5 atoms): 4 s (54 k-points) and 7 s (256 k-points) on 4 vCPUs (AMD EPYC).", "r²SCAN single point with band energies, 2 runs (5 atoms, 54 k-points): 5 s (bands at 10 k-points) and 7 s (bands at 36 k-points) on 4 vCPUs (AMD EPYC).", "r²SCAN+SOC single point with band energies, 2 runs (5 atoms, 54 k-points): 12 s (bands at 19 k-points) and 16 s (bands at 22 k-points) on 4 vCPUs (Intel Xeon).", "r²SCAN+SOC single point with band energies (5 atoms, 54 k-points, bands at 99 k-points): 11 s on 16 vCPUs (AMD EPYC).", "BoltzTraP2, band interpolation and Boltzmann transport (5 atoms, 12 bands, 100 irreducible k-points): 5 s on 4 vCPUs (AMD EPYC).", "BoltzTraP2, band interpolation and search for valleys (5 atoms, 12 bands, 100 irreducible k-points): 3 s on 4 vCPUs (AMD EPYC).", "Together these used 6.9 vCPU-minutes."]}}